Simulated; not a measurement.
{"formula": "Ca2Rh5Ga2Ge", "space_group": "P4/mbm", "property": "optical response and colour of a metal", "method": {"name": "r²SCAN", "program": "dft", "known_error": "In our tests on 21 metals, its reflectance near 633 nm missed the measured one by 4 percentage points in the median, but by 19 to 28 in copper, TiN and AuAl₂, and in an earlier test by 38 in VN."}, "notes": ["The spectrum is that of independent particles, without local fields or spin–orbit coupling. The free electrons' damping isn't calculated, but taken as 0.1 eV. The transitions between bands are smeared by 0.1 eV, and their lifetimes, which would smooth peaks and dips, are left out.", "A reflectance is a flat surface's at normal incidence, and the colour is that of its mirror reflection in daylight. They and ε are means over polarisations. The film is free-standing and has that mean ε, and the sunlight is AM1.5G. The sphere is far smaller than the wavelength, and a value for a range is a mean over photon energy.", "The lowest plasmon is taken as the first energy at which ε₁ rises through zero with an ε₂ under 2, or under 5 if that zero is sharp. The strongest peak of energy loss can lie far higher. Over 8 eV ε₁ often grazes zero, so the plasmon can be many eV wide, and another zero could have counted. Its energy hasn't been tested against measurement."], "values": {"unscreened_plasma_energy_of_free_electrons_eV": 2.71, "least_unscreened_plasma_energy_over_polarisations_eV": 2.65, "polarisation_of_plasmon_and_onset": "none, as they are those of the mean ε", "lowest_plasmon_eV": 12.28, "interband_onset_eV": null, "reflectance_percent": {"450 nm": 44, "550 nm": 51, "633 nm": 52, "650 nm": 52}, "permittivity_at_633_nm": {"ε1": 2.4, "ε2": 18}, "interband_ε2": {"0.5 eV": 48, "0.75 eV": 38, "1 eV": 25, "1.25 eV": 20, "1.5 eV": 20, "2 eV": 18, "3 eV": 11, "5 eV": 8.5}, "colour_CIELAB": {"L*": 76, "a*": 0, "b*": 6, "C*": 6}, "sunlight_absorbed_by_an_opaque_piece_percent": 48, "daylight_through_a_10_nm_film_percent": 28, "width_of_hyperbolic_range_eV": 0.0, "absorption_of_a_small_sphere_in_water_um2_per_um3": {"400 to 700 nm": 18, "700 to 1350 nm": 6.0}, "mean_interband_ε2_from_800_to_2500_nm": 29}, "structure": {"cell": {"a": 10.142, "c": 3.161}, "sites": [["Ca", "4g", 0.1713, 0.6713, 0], ["Rh", "2c", 0, 0.5, 0.5], ["Rh", "8j", 0.0633, 0.1932, 0.5], ["Ga", "4g", 0.3698, 0.8698, 0], ["Ge", "2a", 0, 0, 0]], "relaxed_in": "r²SCAN", "starting_structure": "a calculated one from the Alexandria database"}, "ground_state": {"method": "r²SCAN", "program": "dft", "energy_above_hull_meV_per_atom": 63, "magnetic_order": "none"}, "notes_on_the_results": {"notes": ["The free electrons' plasma energy is 2.71 eV (2.7 across c and 2.6 along c). The mean ε₁ first rises through zero at 1.11 eV, but with an ε₂ of 21 that is too damped to count as a plasmon. The lowest zero that is sharp, or has little loss, is the plasmon at 12.28 eV.", "The mean ε₂ of the transitions between bands is already over 1 at 0.3 eV, the lowest energy that is looked at, so no onset is given. A clear window, in which it stays under 1 just above the plasmon, is looked for only where the plasmon lies under 5 eV.", "At 633 nm, by axis, ε is −2.7 + 18i across c and 13 + 17i along c. Depending on the polarisation, it reflects 55% across c and 46% along c, a contrast of 9 points.", "The absorption of a small sphere of it in water has no strong, clear peak between 0.5 and 5 eV, but rises to 50 μm² per μm³ by 5 eV. The sphere's plasmon needs ε₁ near −3.5 and a small ε₂.", "From 1.76 eV to 2.65 eV, ε₁ is negative for one polarisation and positive for another, and that is the widest of several such stretches. But to count as hyperbolic it has to be larger in size than ε₂ in both, and no such range is 0.05 eV wide. Within that stretch it comes nearest at 2.12 eV, where ε is −3.0 + 15i across c and 8.9 + 21i along c."]}, "run_times": {"this_property": ["r²SCAN single point with independent-particle optics (20 atoms, 180 k-points, 90-point k-mesh for the optics, 314 bands, k·p interpolation between the k-points): 4.5 min on 4 vCPUs (Intel Xeon)."]}}